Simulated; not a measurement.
{"formula": "Ga2AlAsTe3", "space_group": "Cm", "property": "effective masses", "method": {"name": "r²SCAN+rVV10 without spin–orbit coupling or phonons, as the bare bands' conductivity masses, averaged over each edge's carriers at 300 K", "program": "The DFT code and BoltzTraP2 26.3.1", "known_error": "In our tests against HSE06 with spin–orbit coupling, r²SCAN's mean masses were 8% off for the electrons of 12 semiconductors and 13% off for the holes of nine, which were mostly too light."}, "notes": ["A carrier's mass is the harmonic mean over directions.", "The distance to the next band is the least at one k-point, among the states within 0.1 eV of the edge.", "Spin–orbit coupling on its heavy atoms can change the masses markedly."], "caution": "The crystal's structure or ground state is in some doubt; see the notes after the results.", "values": {"electron_mass_mₑ": 0.25, "electron_masses_by_direction_mₑ": {"at 7° from c": 0.18, "along b": 0.29, "at 7° from the normal to the bc plane": 0.35}, "electron_density_of_states_mass_mₑ": 0.46, "effective_density_of_conduction_states_at_300_K_per_cm3": 8e+18, "conduction_bottom_at": "Γ", "distance_to_the_next_conduction_band_eV": 0.19, "hole_mass_mₑ": 0.53, "hole_masses_by_direction_mₑ": {"along b": 0.21, "at 6° from the normal to the ab plane": 1.2, "at 6° from a": 10}, "hole_density_of_states_mass_mₑ": 1.6, "effective_density_of_valence_states_at_300_K_per_cm3": 5.2e+19, "valence_top_at": "Γ", "distance_to_the_next_valence_band_eV": 0.66}, "structure": {"cell": {"a": 13.682, "b": 4.105, "c": 7.17, "beta": 99.07}, "sites": [["Ga", "2a", 0, 0, 0], ["Ga", "2a", 0.2523, 0, 0.7583], ["Al", "2a", 0.4989, 0, 0.5317], ["As", "2a", 0.0681, 0, 0.7024], ["Te", "2a", 0.311, 0, 0.4396], ["Te", "2a", 0.5772, 0, 0.2088], ["Te", "2a", 0.8075, 0, 0.9878]], "relaxed_in": "r²SCAN+rVV10", "starting_structure": "a calculated one, made by putting other elements into a structure from the Materials Project or the Crystallography Open Database and relaxing it with the learned potential PET-OMat"}, "ground_state": {"method": "r²SCAN+rVV10", "program": "dft", "energy_above_hull_meV_per_atom": 23, "magnetic_order": "none"}, "notes_on_the_results": {"notes": ["The remaining notes are on the crystal's structure and ground state.", "In r²SCAN+rVV10, a gap as narrow as this crystal's is often half the real one, or less."]}, "run_times": {"this_property": ["r²SCAN+rVV10 single point with band energies, 5 runs (7 atoms, 128 k-points): from 11 s (bands at 80 k-points) to 20 s (bands at 320 k-points) on 16 vCPUs (AMD EPYC), summing to 80 s.", "BoltzTraP2, band interpolation and Boltzmann transport (7 atoms, 3 bands, 592 irreducible k-points): 7 s on 4 vCPUs (AMD EPYC).", "Together these used 22 vCPU-minutes."]}}